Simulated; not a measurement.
{"formula": "Sr2F5", "space_group": "Ibam", "property": "electric field gradients and quadrupole couplings", "method": {"name": "r²SCAN", "program": "dft", "known_error": "In our tests on 74 crystals, none a known magnet or with a U, 83 quadrupole couplings lay typically 10% from the measured ones, but small ones can be far off, and in four salts with nearly degenerate d orbitals Fe's Mössbauer splittings were mostly 1.6 to 3 times too large."}, "notes": ["The gradients are for atoms at rest. Vzz is the tensor's principal value of largest size. A coupling is the size of eQVzz/h, for the isotope's tabulated quadrupole moment Q (Stone, IAEA, INDC(NDS)-0833, 2021). A site's number counts its element's sites in the structure's order.", "The gradients are those of the magnetic state, whose order, uneven filling of the orbitals or slight distortion can give a site a gradient or an asymmetry that the structure's symmetry forbids. Where it makes a site's atoms differ, the largest is given. An NQR line leaves out the hyperfine field of that order, which would split it.", "The remaining notes are on the crystal's structure and ground state.", "Without a U, r²SCAN can turn an insulating oxide or halide with moments into a metal.", "r²SCAN can give a metal moments that are too large, or that the real one lacks, and can choose the wrong order."], "caution": "Some of these results are doubtful; see the notes after them.", "values": {"sites": {"Sr": {"Vzz_1e21_V_per_m2": 3.6, "asymmetry": 0.3, "Vzz_axis": "at 83° to its shortest bond (to F)", "isotope": "87Sr", "quadrupole_coupling_size_MHz": 26.6, "highest_NQR_line_MHz": 4.4}, "F1": {"Vzz_1e21_V_per_m2": 16.2, "asymmetry": 0.03}, "F2": {"Vzz_1e21_V_per_m2": 15.0, "asymmetry": 0.1}, "F3": {"Vzz_1e21_V_per_m2": 1.17, "asymmetry": 0.89}}}, "structure": {"cell": {"a": 6.52, "b": 12.836, "c": 4.68}, "sites": [["Sr", "8j", 0.2294, 0.3831, 0], ["F", "4a", 0, 0, 0.25], ["F", "8g", 0, 0.2337, 0.25], ["F", "8j", 0.1442, 0.5771, 0]], "relaxed_in": "r²SCAN", "starting_structure": "a calculated one from the Alexandria database"}, "ground_state": {"method": "r²SCAN", "program": "dft", "energy_above_hull_meV_per_atom": 32, "magnetic_order": "ferromagnetic", "kind_of_order_is_decided_in_this_method": false}, "notes_on_the_results": {"notes": ["At F1, F2 and F3, a coarser mesh of k-points may change the gradient by up to a quarter, or by 0.04 × 10²¹ V/m² where it is small.", "Where the asymmetry is near 1, Vzz's sign and axis say little.", "The remaining notes are on the crystal's structure and ground state.", "The magnetic order is undecided, since the lowest states are too close to rank with confidence."]}, "run_times": {"this_property": ["r²SCAN single point with electric field gradients, 2 runs (14 atoms, spin-polarised): 19 s (480 k-points) and 32 s (1,024 k-points) on 16 vCPUs (AMD EPYC)."]}}